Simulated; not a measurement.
{"formula": "Rb2Cu2ThS4", "space_group": "C2/m", "property": "orbital make-up of the electronic states", "method": {"name": "r²SCAN, with Löwdin's projections of the states", "program": "our DFT code", "known_error": "In our tests on 61 crystals, our DFT code and VASP agreed within 0.05 eV on a centre and 1 point on a share nine times in ten, but another choice of orbitals often changes a share by 10 to 60% of itself, and typically moves a centre by 0.1 eV, or by 0.3 for an early metal's d and 0.7 for a metal's p."}, "notes": ["Our DFT code projects the states on free atoms' orbitals, made orthogonal by Löwdin's method, and our own script averages over energy, so counts and shares are approximate.", "A shell's centre is the mean energy of the middle 80% of its filled states, over all its element's atoms, and its marks are the means around their 10% and 90% points. Its count includes its share of the bonds, so a formally empty shell has one too.", "Energies are from the valence-band top, and states are counted down to −12 eV, or −17 for Rb 4p, Th 6d and S 3p. A shell may have gaps between its marks, so its centre is a mean and needn't be a level. Weight in a distant band can pull a mark far out, and the centre too.", "The shares of the highest filled and the lowest empty state are means over any states that are degenerate with them. Those within 0.3 eV can differ, since a flatter band nearby can outweigh that state.", "In reality the 5f states of Th are much changed by spin–orbit coupling and by correlation, which are left out, so their figures are only a rough guide.", "The rest of the states lies in shells that aren't named, such as most elements' outer s, or in no orbital, as between the atoms. Most metals' empty p shells aren't projected on, so their neighbours' counts and shares take in part of that weight.", "The d shell of Th is wide enough to take in part of the neighbours' states, so its weight in the filled states can be too high.", "The f shell of Th is empty in the free atom, so its count is mixed in from other states, and its weight in the filled states depends much on the projection.", "r²SCAN puts the empty f levels of Th too low, so their share of the lowest empty states can be too high.", "These states are calculated without spin–orbit coupling, which would split Rb 4p, Th 5f and Th 6d.", "The remaining notes are on the crystal's structure and ground state.", "r²SCAN puts Cu's and Ag's filled d levels too high, so such a compound's gap is typically 0.6 to 1.1 eV too narrow, and can close."], "structure": {"cell": {"a": 14.662, "b": 4.051, "c": 7.853, "beta": 109.49}, "sites": [["Rb", "4i", 0.1388, 0, 0.5643], ["Cu", "4i", 0.3201, 0, 0.0143], ["Th", "2a", 0, 0, 0], ["S", "4i", 0.2002, 0, 0.1607], ["S", "4i", 0.4764, 0, 0.2294]], "relaxed_in": "r²SCAN", "starting_structure": "a calculated one from the Alexandria database"}, "values": {"filled_shells": {"Rb 4p": {"electrons_per_atom": 6.0, "centre_eV": -11.65, "lower_mark_eV": -12.1, "upper_mark_eV": -11.5}, "Cu 3d": {"electrons_per_atom": 9.7, "centre_eV": -1.87, "lower_mark_eV": -3.6, "upper_mark_eV": -0.7}, "Th 6d": {"electrons_per_atom": 2.4, "centre_eV": null, "lower_mark_eV": null, "upper_mark_eV": -1.4}, "Th 5f": {"electrons_per_atom": 0.7, "centre_eV": -2.09, "lower_mark_eV": -4.1, "upper_mark_eV": -0.6}, "S 3p": {"electrons_per_atom": 4.9, "centre_eV": -3.23, "lower_mark_eV": -4.7, "upper_mark_eV": -1.0}}, "shares_within_0.3_eV_of_the_valence_band_top_percent": {"Cu 3d": 52, "S 3p": 41, "Th 6d": 2, "Th 5f": 2, "the rest": 2}, "shares_within_0.3_eV_of_the_conduction_band_bottom_percent": {"Th 6d": 67, "S 3p": 11, "Th 5f": 6, "Cu 3d": 2, "the rest": 14}, "shares_of_the_highest_filled_state_percent": {"Cu 3d": 49, "S 3p": 46, "Th 5f": 4, "the rest": 1}, "shares_of_the_lowest_empty_state_percent": {"Th 6d": 73, "S 3p": 10, "Cu 3d": 1, "the rest": 16}}, "ground_state": {"method": "r²SCAN", "program": "our DFT code", "energy_above_hull_meV_per_atom": 5, "magnetic_order": "none"}, "notes_on_the_results": {"notes": ["Part of Th 6d lies far down, among the s bands, which pull its lower mark down to −13.0 eV, and can pull its centre too, which comes out at −4.64 eV, so neither is given as a value.", "The highest energy at which Rb 4p holds most of the states is −11.32 eV, and the next band begins 5.80 eV above that."]}, "run_times": {"this_property": ["Our DFT code, r²SCAN single point with density of states (9 atoms, 196 k-points, 1,568-point k-mesh for the density of states): 56 s on 16 vCPUs (Intel Xeon)."]}}